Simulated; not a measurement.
{"formula": "NbV2Ga", "space_group": "P4/mmm", "property": "magnetocrystalline anisotropy and orbital moments", "method": {"name": "r²SCAN with spin–orbit coupling, in the projected form, by second variation, summed by tetrahedra, without the spins' canting", "program": "dft", "known_error": "On 20 ferromagnetic metals in our tests, given their measured structures and orders, it had the measured easy direction for 16 and the anisotropy constant within a factor of two for 10, but another order can reverse its sign. r²SCAN has no unique form for spins that can tilt. On 60 random magnets with small cells, in the DFT code but with smearing, older PAW data and coarser k-meshes, the spin–orbit part in its multicollinear form, which we trust less, differed from the projected form's by a median of 21%, and had the other sign for 6."}, "notes": ["The anisotropy is for 0 K, and includes the dipolar energy. We haven't tested the orbital moments against measurements.", "The remaining notes are on the crystal's structure and ground state.", "r²SCAN can give a metal moments that are too large, or that the real one lacks, and can choose the wrong order.", "r²SCAN's large moments on V made several metals' volumes over 5% too large in our tests."], "values": {"anisotropy_constant_MJ_per_m3": -0.24, "anisotropy_energy_meV_per_magnetic_atom": -0.046, "easy_plane_at_right_angles_to": "c", "direction_is_clear_of_the_k_point_error": true, "orbital_moments_μB": {"spins along c": {"V": -0.026}, "spins along a": {"V": -0.029}}}, "structure": {"cell": {"a": 4.257, "c": 3.351}, "sites": [["Nb", "1a", 0, 0, 0], ["V", "2e", 0, 0.5, 0.5], ["Ga", "1c", 0.5, 0.5, 0]], "relaxed_in": "r²SCAN", "starting_structure": "a calculated one from the Alexandria database"}, "ground_state": {"method": "r²SCAN", "program": "dft", "energy_above_hull_meV_per_atom": 30, "magnetic_order": "antiferromagnetic"}, "notes_on_the_results": {"notes": ["In the calculated order, spins are opposed in all of the V–V pairs at 3.01 Å and in all at 3.35 Å. The real crystal's pattern can be another.", "Spin–orbit coupling is added to the collinear state by second variation. In r²SCAN the spin moments within atomic spheres are V ±1.82 μB.", "The spins lie in the plane at right angles to c. Along c they cost 0.046 meV per magnetic atom more, so K = −0.241 MJ/m³, to within about 0.004 from the k-points and how they are summed.", "In meV per magnetic atom, the energy along a less that along c is made of −0.054 from spin–orbit coupling in second variation with smearing, +0.001 from removing the smearing and +0.007 from the dipolar fields between the atoms (without a sample's shape). Half the change in each element's spin–orbit energy is Nb −0.035, V −0.020, Ga +0.000. That splits what two elements cause together equally between them, and would add up to the first part if second order were exact.", "Orbital moments are means over a site's atoms, projected on orthogonalised (Löwdin) atomic orbitals, in second variation, and positive where parallel to the atom's spin.", "The dipolar part is summed over the spin density of the run without spin–orbit coupling. It leaves out each atom's field on itself, taking an atom to be all the points that lie nearest to it. With touching spheres as the atoms, it would be +0.008 meV per magnetic atom, in place of +0.007.", "In its projected form, r²SCAN sees the spin density only along the direction that is being tested, so a tilt of the spins away from that direction has no exchange field. Symmetry lets the spins cant when they lie along some of these directions. The projected form leaves out the energy of that canting, which can exceed the whole anisotropy, and reverse its sign.", "The finest k-mesh has 3,456 points. The directions' energies are summed on it by tetrahedra, which have no smearing but converge more slowly with the k-mesh. The density, the spin and orbital moments and the elements' shares have a Gaussian smearing of 0.1 eV. The PAW data and the cutoff, of 429 eV, are the defaults of the DFT code."]}, "run_times": {"this_property": ["r²SCAN single point (8 atoms, 432 k-points, spin-polarised): 11 s on 4 vCPUs (Intel Xeon).", "NumPy and SciPy, dipolar sum over the spin density: 3 s on 4 vCPUs (Intel Xeon).", "r²SCAN single point with force-theorem magnetic anisotropy, continued from the converged state (8 atoms, 432 k-points, 3,456-point k-mesh for the non-self-consistent bands, spin-polarised): 1.8 min on 4 vCPUs (Intel Xeon).", "Together these used 8.1 vCPU-minutes."]}}